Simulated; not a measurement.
{"formula": "CdH2Se2O8", "space_group": "P2_1/c", "property": "orbital make-up of the electronic states", "method": {"name": "r²SCAN, with Löwdin's projections of the states", "program": "our DFT code", "known_error": "In our tests on 61 crystals, our DFT code and VASP agreed within 0.05 eV on a centre and 1 point on a share nine times in ten, but another choice of orbitals often changes a share by 10 to 60% of itself, and typically moves a centre by 0.1 eV, or by 0.3 for an early metal's d and 0.7 for a metal's p."}, "notes": ["Our DFT code projects the states on free atoms' orbitals, made orthogonal by Löwdin's method, and our own script averages over energy, so counts and shares are approximate.", "A shell's centre is the mean energy of the middle 80% of its filled states, over all its element's atoms, and its marks are the means around their 10% and 90% points. Its count includes its share of the bonds, so a formally empty shell has one too.", "In our tests against measurement (in arXiv:1505.05245 and arXiv:2007.11150), r²SCAN put the d states of Zn and Cd 1.6 to 3.2 eV too high.", "Energies are from the valence-band top, and states are counted down to −12 eV, or −17 for Cd 4d. A shell may have gaps between its marks, so its centre is a mean and needn't be a level. Weight in a distant band can pull a mark far out, and the centre too.", "The shares of the highest filled and the lowest empty state are means over any states that are degenerate with them. Those within 0.3 eV can differ, since a flatter band nearby can outweigh that state.", "These states are calculated without spin–orbit coupling, which would split Se 4p.", "The remaining notes are on the crystal's structure and ground state.", "The gap in r²SCAN is typically 20 to 30% too narrow, by our tests."], "caution": "Some of these results are doubtful; see the notes after them.", "structure": {"cell": {"a": 7.038, "b": 10.537, "c": 10.18, "beta": 110.2}, "sites": [["Cd", "4e", 0.1323, 0.0278, 0.3041], ["H", "4e", 0.2936, 0.0344, 0.9057], ["H", "4e", 0.3187, 0.7189, 0.6965], ["Se", "4e", 0.1253, 0.1802, 0.9864], ["Se", "4e", 0.3423, 0.5761, 0.1522], ["O", "4e", 0.083, 0.1723, 0.1326], ["O", "4e", 0.0747, 0.6425, 0.6502], ["O", "4e", 0.193, 0.6022, 0.9923], ["O", "4e", 0.2105, 0.5207, 0.2455], ["O", "4e", 0.2205, 0.1842, 0.466], ["O", "4e", 0.3059, 0.0653, 1.0012], ["O", "4e", 0.4354, 0.7222, 0.2201], ["O", "4e", 0.4587, 0.5095, 0.8255]], "relaxed_in": "r²SCAN", "starting_structure": "a calculated one from the Materials Cloud three-dimensional crystals database, as copied in the data set Massive Atomic Diversity"}, "values": {"filled_shells": {"Cd 4d": {"electrons_per_atom": 9.9, "centre_eV": -5.43, "lower_mark_eV": -6.5, "upper_mark_eV": -3.5}, "H 1s": {"electrons_per_atom": 0.3, "centre_eV": -7.08, "lower_mark_eV": -10.2, "upper_mark_eV": -3.3}, "Se 4p": {"electrons_per_atom": 1.4, "centre_eV": -5.34, "lower_mark_eV": -7.1, "upper_mark_eV": -2.7}, "O 2p": {"electrons_per_atom": 4.9, "centre_eV": -2.3, "lower_mark_eV": -6.6, "upper_mark_eV": -0.3}}, "shares_within_0.3_eV_of_the_valence_band_top_percent": {"O 2p": 94, "Cd 4d": 4, "the rest": 1}, "shares_within_0.3_eV_of_the_conduction_band_bottom_percent": {"O 2p": 27, "H 1s": 5, "Se 4p": 1, "the rest": 67}, "shares_of_the_highest_filled_state_percent": {"O 2p": 94, "Cd 4d": 5, "the rest": 1}, "shares_of_the_lowest_empty_state_percent": {"O 2p": 25, "H 1s": 6, "the rest": 69}}, "ground_state": {"method": "r²SCAN", "program": "our DFT code", "energy_above_hull_meV_per_atom": 11, "magnetic_order": "none"}, "notes_on_the_results": {"notes": ["What a shell has below the lowest energy that is counted, as in the 2s bands of N, O and F, is left out, so its count can be short. That limit may run through a band here, so the marks and centres of H 1s may depend on it.", "The rest of the states lies in shells that aren't named, such as most elements' outer s, or in no orbital, as between the atoms. At the conduction-band bottom it is so large that the named shells are a poor description. Most metals' empty p shells aren't projected on, so their neighbours' counts and shares take in part of that weight."]}, "run_times": {"this_property": ["Our DFT code, r²SCAN single point with density of states (52 atoms, 36 k-points, 324-point k-mesh for the density of states): 2.0 min on 16 vCPUs (AMD EPYC)."]}}